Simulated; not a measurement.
{"formula": "LiTaO3", "space_group": "R3c", "property": "a dopant's or impurity's charge states, levels and formation energy", "of": {"defect": "Au on Li's site"}, "series": ["Guests on Li's site in LiTaO3 (R3c)", "Au on Li's site in different crystals"], "results": {"r²SCAN": {"method": {"name": "r²SCAN supercell at one k-point, searched from several starting structures in PBEsol, corrected for its size, and set against HSE06's band edges, with the energies of the states that are stable or nearly so from a larger supercell of 190 atoms", "program": "VASP 6.6.1 for the supercells and the alignment of the band edges, and our DFT code for the host's permittivities, gap in HSE06 and competing phases, with our own scripts for the search, the relaxations and the size correction", "known_error": "As it's run here, against 33 measured levels of 4d and 5d metals on a site (21 in Si or Ge), this method was 0.18 eV off on average, or 14% of the gap (35% at worst), and mostly too high, where guessing mid-gap is 26% off. Any that it didn't find in the gap (5) count as at its edge. That passed our mark. The tests of the method as it's run here weren't blind: the calculation, and our rules for which values count, were refined after results on those cases had been seen, though nothing was fitted to them. Formation energies were checked only for 8 interstitial 3d metals in Si, and were 0.43 eV (16%) from measured ones on average, and mostly too low.", "formation_energies": "They are VASP's, all lowered by 0.06 eV, which is our DFT code's difference from it on single points at a charge of 0, each with its own elements. That is because VASP's PAW files here are lighter. At a charge of +4 the shifted energy still lies about 0.14 eV above our DFT code's."}, "values": {"host_band_gap_in_HSE06_eV": 5.44, "stable_charges": [4, 3, 2, 0], "further_charges_may_be_stable": true, "transition_levels": [{"charges": "+4/+3", "above_valence_band_eV": 1.83, "below_conduction_band_eV": 3.61}, {"charges": "+3/+2", "above_valence_band_eV": 2.01, "below_conduction_band_eV": 3.43}, {"charges": "+2/0", "above_valence_band_eV": 2.25, "below_conduction_band_eV": 3.19}], "formation_energy_with_fermi_level_at_valence_band_top_eV": {"+4": -5.72, "+3": -3.9, "+2": -1.89, "+1": 0.45, "0": 2.61}, "formation_energy_with_fermi_level_in_mid_gap_eV": 2.61, "growth_for_these_energies": {"favours_the_defect": "most", "chemical_potentials_from_elements_at_0_K_eV": {"Au": 0.0, "Li": -3.31}, "in_equilibrium_with": ["elemental Au", "O₂ gas at 1000 K and 1 bar", "solid LiTa₃O₈ from the Materials Project"]}, "unpaired_electrons": {"+4": 0, "+3": 1, "+2": null, "0": 0}, "capture_of_a_carrier": {"charge_before": 2, "captures": "electron", "zero_phonon_line_eV": 3.1, "relaxation_energy_eV": 1.22, "mean_phonon_energy_meV": 57, "huang_rhys_factor": null, "classical_barrier_to_nonradiative_capture_eV": 0.73, "emission_peak_if_radiative_eV": 1.88, "emission_width_at_300_K_eV": 0.69}}, "bader_charges": {"method": "Bader's partition of r²SCAN's density in our DFT code, on VASP's structures and spins, in units of e. They are usually much smaller than formal charges.", "by_the_cell's_charge": {"+4": {"guest": 1.7, "atom_that_it_replaces": 0.91, "nearest_neighbours": [{"element": "O", "count": 6, "mean_charge": -1.1, "in_the_perfect_crystal": -1.32}]}, "+3": {"guest": 1.44, "atom_that_it_replaces": 0.91, "nearest_neighbours": [{"element": "O", "count": 6, "mean_charge": -1.15, "in_the_perfect_crystal": -1.32}]}, "+2": {"guest": 1.2, "atom_that_it_replaces": 0.91, "nearest_neighbours": [{"element": "O", "count": 6, "mean_charge": -1.2, "in_the_perfect_crystal": -1.32}]}, "0": {"guest": 0.53, "atom_that_it_replaces": 0.91, "nearest_neighbours": [{"element": "O", "count": 3, "mean_charge": -1.23, "in_the_perfect_crystal": -1.32}]}}}, "second_code": {"method": "Our DFT code repeated the stable states in r²SCAN as single points on VASP's structures and spins, with its own PAW files and its own energies of the elements. It then searched each for a lower electronic state, with the spin free and the atoms held. The structures, the band edges, any change in a larger supercell and any hydrogen-like estimate are taken from the first calculation, so those aren't checked.", "levels_above_valence_band": {"(+4/+3)": {"VASP_eV": 1.83, "dft_eV": 1.88, "difference_as_percent_of_the_gap": 1.0}, "(+3/+2)": {"VASP_eV": 2.01, "dft_eV": 2.05, "difference_as_percent_of_the_gap": 0.8}, "(+2/0)": {"VASP_eV": 2.25, "dft_eV": 2.27, "difference_as_percent_of_the_gap": 0.3}}, "formation_energy_from_the_elements_in_mid_gap": {"VASP_eV": 5.98, "dft_eV": 5.92, "difference_as_percent": -1.0}, "search_by_charge": {"+4": "It found no state more than 0.05 eV lower.", "+3": "It found no state more than 0.05 eV lower.", "+2": "It found no state more than 0.05 eV lower.", "0": "It found no state more than 0.05 eV lower."}}, "g0w0": {"method": "Our DFT code ran G₀W₀ from r²SCAN, without spin–orbit coupling, on the host's own cell, with a k-mesh of 3×3×3, and on the defect's closed shells, with the supercell's 80 sites and one k-point. A closed shell's quasiparticle gives the level with the atoms held, and our own code corrects that for the cell's size, taking its charge as a point. VASP's energy of the relaxation that follows is added where an electron leaves, and subtracted where one arrives. A level that takes several electrons at once is the mean of its steps. These levels weren't converged in the cell's size or checked against measurements, and a d or f level can depend strongly on the functional from which G₀W₀ starts.", "host's_gap_eV": 5.8, "levels": {"(+4/+3)": {"r²SCAN's_level_as_percent_of_HSE06's_gap": 34, "no_value_in_G₀W₀": "A run gave no result."}}}}, "HSE06": {"method": {"name": "HSE06 supercell at one k-point, with the atoms relaxed from where r²SCAN left them after a search in PBEsol, and corrected for its size, with r²SCAN's changes of energy in a larger supercell of 190 atoms", "program": "Our DFT code, after the semilocal runs in VASP 6.6.1, with our own scripts for the search, the relaxations and the size correction", "known_error": "As it's run here, against 33 measured levels of 4d and 5d metals on a site (21 in Si or Ge), this method was 0.12 eV off on average, or 10% of the gap (32% at worst), and mostly too high, where guessing mid-gap is 26% off. Any that it didn't find in the gap (6) count as at its edge. That passed our mark. The tests of the method as it's run here weren't blind: the calculation, and our rules for which values count, were refined after results on those cases had been seen, though nothing was fitted to them."}, "values": {"host_band_gap_eV": 5.43, "stable_charges": [4, 2, 0], "further_charges_may_be_stable": true, "transition_levels": [{"charges": "+4/+2", "above_valence_band_eV": 1.82, "below_conduction_band_eV": 3.61}, {"charges": "+2/0", "above_valence_band_eV": 2.23, "below_conduction_band_eV": 3.19}]}}, "DD-RSH-CAM": {"method": {"name": "DD-RSH-CAM supercell at one k-point, with the atoms relaxed from where r²SCAN left them after a search in PBEsol, and corrected for its size, with r²SCAN's changes of energy in a larger supercell of 190 atoms", "program": "Our DFT code, after the semilocal runs in VASP 6.6.1, with our own scripts for the search, the relaxations and the size correction", "known_error": "As it's run here, against 31 measured levels of 4d and 5d metals on a site (21 in Si or Ge), this method was 0.17 eV off on average, or 13% of the gap (32% at worst), and mostly too high, where guessing mid-gap is 25% off. Any that it didn't find in the gap (6) count as at its edge. That passed our mark. It gave no value for 2 more. The tests of the method as it's run here weren't blind: the calculation, and our rules for which values count, were refined after results on those cases had been seen, though nothing was fitted to them."}, "values": {"host_band_gap_eV": 6.54, "stable_charges": [4, 3, 2, 0], "further_charges_may_be_stable": true, "transition_levels": [{"charges": "+4/+3", "above_valence_band_eV": 2.27, "below_conduction_band_eV": 4.27}, {"charges": "+3/+2", "above_valence_band_eV": 2.4, "below_conduction_band_eV": 4.14}, {"charges": "+2/0", "above_valence_band_eV": 2.84, "below_conduction_band_eV": 3.7}]}}}, "agreement": "The functionals r²SCAN, HSE06 and DD-RSH-CAM agree that this defect can turn positive (a donor level), but not on its charges: in r²SCAN and DD-RSH-CAM it is stable at a charge of +4, +3, +2 and 0; in HSE06 at +4, +2 and 0. A level counts here however deep it is, and needn't dope the crystal. Further charges may be stable in each. Of the levels that can be compared, (+2/0) differs most: r²SCAN, HSE06 and DD-RSH-CAM put it 41%, 41% and 43% of the way up their gaps, and differ by 2% of the gap. These results aren't independent: the hybrids start from r²SCAN's structures and spins, or from each other's, and try no other charge, and r²SCAN takes HSE06's band edges. At a charge of +2 their spins differ, with a net moment of 2 μB in r²SCAN, 0 μB in HSE06 and 0 μB in DD-RSH-CAM.", "formation_energy_from_the_elements_in_mid_gap": {"about": "The guest comes from its element at 0 K, and any atom that it replaces returns to its own, so no compound limits their chemical potentials. The Fermi level is in the middle of HSE06's gap, and each method has its own lowest charge there. The elements have r²SCAN's structures and magnetic orders in each method, but for weak moments and moves worth under 0.05 eV, and any change that r²SCAN found in a larger supercell is added in each. Unless it's noted otherwise, the r²SCAN and rev-vdW-DF2 values are VASP's, shifted by our DFT code's difference from it on single points in r²SCAN. The HSE06 value comes from the same code and supercells as its levels, with no dispersion forces. The rev-vdW-DF2 value comes from single points in VASP on r²SCAN's structures and spins, at each charge within 0.5 eV of the lowest in r²SCAN. HSE06's and rev-vdW-DF2's formation energies haven't been checked against measurements.", "r²SCAN": {"program": "VASP, shifted towards our DFT code", "charge": 0, "energy_eV": 5.92}, "HSE06": {"program": "our DFT code", "charge": 0, "energy_eV": 5.89, "by_charge_with_fermi_level_at_valence_band_top_eV": {"+4": -2.22, "+2": 1.42, "0": 5.89}}, "rev-vdW-DF2": {"program": "VASP, shifted towards our DFT code", "charge": 0, "energy_eV": 5.85}, "agreement": {"on_the_sign": "they agree", "spread_eV": 0.07, "spread_as_percent_of_the_mean_size": 1}}, "explaining_quantities": {"about": "These are for the first supercell, and the charges that came out stable, except those whose energy is only an estimate. Each functional relaxes from the last one's structure, and stops once it's predicted to gain under 8 meV more (16 in r²SCAN, after its first step), so distances may be a few hundredths of an Å off its own minimum, or still the last one's. One k-point can split bonds that should be equal, by as much as 6% for a soft centre in a narrow gap, and so a splitting of that size doesn't show a real distortion. A guest's move off its site may be false too. Orbitals are Kohn–Sham ones at the supercell's one k-point, which misses the band edges, and count from that functional's own valence-band top with no correction for the cell's charge, so they aren't transition levels. The nearest atoms needn't all be bonded.", "host_band_edges_on_r²SCAN's_structure_with_the_mean_potentials_aligned": {"r²SCAN": {"valence_band_top_eV": 0.0, "conduction_band_bottom_eV": 4.33}, "HSE06": {"valence_band_top_eV": -0.72, "conduction_band_bottom_eV": 4.71}}, "host_static_permittivity_in_r²SCAN_principal_values": [34.2, 39.5, 39.5], "r²SCAN": {"moments_and_shares": "within VASP's atomic spheres", "nearest_atoms_of_the_replaced_atom_Å": {"O": [2.03, 2.03, 2.03, 2.27, 2.28, 2.28]}, "by_charge": {"+4": {"nearest_atoms_Å": {"O": [2.0, 2.01, 2.01, 2.03, 2.03, 2.03]}, "guest_off_its_site_Å": 0.26, "largest_move_of_a_host_atom_Å": 0.2, "the_cell's_moment_μB": 0, "highest_filled_orbital": {"eV": -0.07, "percent_on_the_guest": 0}, "lowest_empty_orbital": {"eV": 1.88, "percent_on_the_guest": 42}}, "+3": {"nearest_atoms_Å": {"O": [2.03, 2.04, 2.04, 2.04, 2.23, 2.24]}, "guest_off_its_site_Å": 0.19, "largest_move_of_a_host_atom_Å": 0.18, "the_cell's_moment_μB": 1, "moment_on_the_guest_μB": 0.37, "highest_filled_orbital": {"eV": 0.82, "percent_on_the_guest": 39}, "lowest_empty_orbital": {"eV": 1.83, "percent_on_the_guest": 43}}, "+2": {"is_settled": false, "nearest_atoms_Å": {"O": [2.15, 2.15, 2.15, 2.23, 2.24, 2.24]}, "guest_off_its_site_Å": 0.08, "largest_move_of_a_host_atom_Å": 0.13, "the_cell's_moment_μB": 2, "moment_on_the_guest_μB": 0.87, "highest_filled_orbital": {"eV": 1.04, "percent_on_the_guest": 41}, "lowest_empty_orbital": {"eV": 2.22, "percent_on_the_guest": 50}}, "0": {"nearest_atoms_Å": {"O": [2.16, 2.18, 2.19, 2.85, 2.87, 2.88]}, "guest_off_its_site_Å": 0.65, "largest_move_of_a_host_atom_Å": 0.29, "the_cell's_moment_μB": 0, "highest_filled_orbital": {"eV": 1.37, "percent_on_the_guest": 62}, "lowest_empty_orbital": {"eV": 4.43, "percent_on_the_guest": 0}}}}, "HSE06": {"moments_and_shares": "Hirshfeld's and Voronoi's, in our DFT code", "nearest_atoms_of_the_replaced_atom_Å": {"O": [2.04, 2.04, 2.05, 2.28, 2.28, 2.29]}, "by_charge": {"+4": {"nearest_atoms_Å": {"O": [1.97, 1.97, 1.98, 2.01, 2.01, 2.01]}, "guest_off_its_site_Å": 0.3, "largest_move_of_a_host_atom_Å": 0.21, "the_cell's_moment_μB": 0, "highest_filled_orbital": {"eV": -0.07, "percent_on_the_guest": 0}, "lowest_empty_orbital": {"eV": 3.33, "percent_on_the_guest": 36}}, "+2": {"nearest_atoms_Å": {"O": [1.96, 1.97, 2.02, 2.06, 2.75, 2.8]}, "guest_off_its_site_Å": 0.75, "largest_move_of_a_host_atom_Å": 0.73, "the_cell's_moment_μB": 0, "highest_filled_orbital": {"eV": 0.16, "percent_on_the_guest": 16}, "lowest_empty_orbital": {"eV": 4.02, "percent_on_the_guest": 40}}, "0": {"nearest_atoms_Å": {"O": [2.16, 2.18, 2.18, 2.84, 2.86, 2.87]}, "guest_off_its_site_Å": 0.62, "largest_move_of_a_host_atom_Å": 0.27, "the_cell's_moment_μB": 0, "highest_filled_orbital": {"eV": 1.39, "percent_on_the_guest": 54}, "lowest_empty_orbital": {"eV": 5.57, "percent_on_the_guest": 0}}}}, "DD-RSH-CAM": {"moments_and_shares": "Hirshfeld's and Voronoi's, in our DFT code", "nearest_atoms_of_the_replaced_atom_Å": {"O": [2.06, 2.06, 2.06, 2.28, 2.29, 2.3]}, "by_charge": {"+4": {"nearest_atoms_Å": {"O": [1.95, 1.95, 1.95, 2.0, 2.0, 2.0]}, "guest_off_its_site_Å": 0.32, "largest_move_of_a_host_atom_Å": 0.21, "the_cell's_moment_μB": 0, "highest_filled_orbital": {"eV": -0.07, "percent_on_the_guest": 0}, "lowest_empty_orbital": {"eV": 4.58, "percent_on_the_guest": 36}}, "+3": {"nearest_atoms_Å": {"O": [1.98, 1.99, 2.01, 2.02, 2.19, 2.28]}, "guest_off_its_site_Å": 0.27, "largest_move_of_a_host_atom_Å": 0.17, "the_cell's_moment_μB": 1, "moment_on_the_guest_μB": 0.35, "highest_filled_orbital": {"eV": 0.67, "percent_on_the_guest": 29}, "lowest_empty_orbital": {"eV": 4.29, "percent_on_the_guest": 35}}, "+2": {"nearest_atoms_Å": {"O": [1.96, 1.96, 2.01, 2.07, 2.75, 2.79]}, "guest_off_its_site_Å": 0.73, "largest_move_of_a_host_atom_Å": 0.74, "the_cell's_moment_μB": 0, "highest_filled_orbital": {"eV": 0.14, "percent_on_the_guest": 19}, "lowest_empty_orbital": {"eV": 5.22, "percent_on_the_guest": 40}}, "0": {"nearest_atoms_Å": {"O": [2.19, 2.2, 2.21, 2.82, 2.83, 2.84]}, "guest_off_its_site_Å": 0.58, "largest_move_of_a_host_atom_Å": 0.27, "the_cell's_moment_μB": 0, "highest_filled_orbital": {"eV": 1.31, "percent_on_the_guest": 52}, "lowest_empty_orbital": {"eV": 6.7, "percent_on_the_guest": 0}}}}}, "structure": {"host": {"relaxed_in": "r²SCAN", "relaxed_by": "our DFT code", "cell": {"a": 5.137, "c": 13.801}, "sites": [["Li", "6a", 0, 0, 0], ["Ta", "6a", 0, 0, 0.2171], ["O", "18b", 0.0471, 0.3436, 0.286]], "starting_structure": "a measured one from the Crystallography Open Database"}, "defect_in_r²SCAN": {"supercell_vectors_Å": [[5.137, -8.898, 0.0], [-5.137, -8.898, 0.0], [-5.137, -2.966, -9.201]], "the_16_nearest_atoms_from_the_guest_by_charge_Å": {"+4": [["O", 0.64, -1.38, 1.3], ["O", 0.88, 1.25, 1.3], ["O", -1.52, 0.14, 1.31], ["O", -0.93, 1.56, -0.91], ["O", -0.89, -1.58, -0.91], ["O", 1.81, 0.03, -0.91], ["Ta", 0.0, 0.0, 2.92], ["Ta", 2.75, 1.54, 0.37], ["Ta", -0.05, -3.15, 0.37], ["Ta", -2.71, 1.62, 0.38], ["O", 1.52, -2.8, -0.92], ["O", -3.19, 0.09, -0.92], ["O", 1.67, 2.73, -0.92], ["Ta", 0.07, 3.04, -1.94], ["Li", 2.63, -1.49, 1.97], ["Ta", -2.67, -1.45, -1.94]], "+3": [["O", 1.84, 0.05, -0.88], ["O", 0.87, 1.25, 1.36], ["O", -0.9, -1.62, -0.86], ["O", -1.53, 0.15, 1.34], ["O", -1.08, 1.73, -0.9], ["O", 0.64, -1.5, 1.53], ["Ta", -0.01, -0.01, 2.94], ["Ta", -0.03, -3.1, 0.49], ["Ta", 2.7, 1.55, 0.44], ["Ta", -2.71, 1.62, 0.44], ["O", 1.53, -2.79, -0.83], ["O", 1.63, 2.76, -0.85], ["O", -3.22, 0.09, -0.85], ["Ta", 2.58, -1.57, -1.87], ["O", 1.0, -1.3, -3.15], ["Ta", -2.68, -1.44, -1.86]], "+2, not settled": [["O", 2.0, 0.07, -0.79], ["O", -0.95, -1.76, -0.79], ["O", -1.06, 1.7, -0.79], ["O", 0.64, -1.45, 1.56], ["O", 0.94, 1.29, 1.57], ["O", -1.59, 0.18, 1.56], ["Ta", -0.01, 0.0, 3.02], ["Ta", 2.68, 1.54, 0.59], ["Ta", -0.02, -3.09, 0.59], ["Ta", -2.68, 1.56, 0.59], ["O", 1.56, -2.8, -0.72], ["O", 1.64, 2.76, -0.72], ["O", -3.2, 0.05, -0.72], ["O", 1.01, -1.32, -3.03], ["O", 0.63, 1.54, -3.03], ["O", -1.66, -0.21, -3.03]], "0": [["O", 2.16, 0.09, -0.06], ["O", -1.09, -1.89, -0.03], ["O", -1.2, 1.83, -0.05], ["O", 0.6, -1.49, 2.36], ["O", 0.92, 1.32, 2.37], ["O", 0.96, -1.35, -2.35], ["O", 0.61, 1.56, -2.35], ["O", -1.67, 0.19, 2.36], ["O", -1.73, -0.2, -2.34], ["Ta", 2.55, -1.55, -1.02], ["O", 1.52, -2.8, 0.01], ["Ta", -0.03, 3.03, -1.0], ["O", 1.59, 2.77, 0.01], ["Ta", 2.53, 1.52, 1.36], ["Ta", -2.71, -1.5, -1.01], ["Ta", -0.06, 0.0, -3.26]]}}}, "notes": {"on all the methods": ["Charges from +4 to 0 were calculated, in a supercell of 80 atoms whose images lie 10.3 Å apart. There, at one mean-value k-point, away from Γ, VASP relaxed 69 defect structures with PBEsol, and then, with r²SCAN, the best at each charge that the defect held. A relaxation stops, often at its first step in the second functional, once it is predicted to gain under 4 meV more in the first or 8 meV in the second (16 after its first step), and that gain is counted. One that runs out of steps may have up to 50 meV left. The size correction (after Kumagai and Oba) uses a static permittivity of 34 to 39 by axis. Of the structures in PBEsol, 28 began from random distortions, at charges of +4, +3, +2, +1 and 0. Where PBEsol left other forms near the best there, the lowest few were relaxed in r²SCAN too. Last, ten in PBEsol began from the best structure of a nearby charge. That stage found no clearly lower state that is counted. Since the first supercell's size can decide between close structures, one more of them, at a charge of +4, was relaxed in r²SCAN in a larger one too. For the charge +4 such a structure lies 0.36 eV (7% of HSE06's gap) below the earlier choice there, and 0.14 eV above it in the first supercell. It takes that one's place in both cells. A structure that was replaced didn't go on to the hybrids, in which it could be the lower.", "No charge more positive than +4 was calculated, though it may reach one, so a level may be missing, and the formation energy too high.", "Only the nearest neighbours are listed, so longer bonds may be left out.", "Every value leaves out spin–orbit coupling, which in r²SCAN narrows the host's gap by 0.12 eV (3%). It is strong in the 5d shell of Au, so any level or spin that involves that shell is less sure.", "The host was relaxed with its symmetry kept. On a coarser k-mesh that both codes took, VASP's gap with the supercell's PAW files differs from our DFT code's in HSE06 by −0.098 eV (−1.8%), and in DD-RSH-CAM by −0.198 eV (−3.0%). The conduction-band bottom is set by our DFT code's gap, so depths below it from VASP's cells would change by as much against VASP's own.", "DD-RSH-CAM's share of exact exchange comes from the electronic permittivity in r²SCAN, and wasn't made self-consistent. Fitted to the screening in the random-phase approximation on r²SCAN's bands, its inverse range is 1.42 Å⁻¹.", "The search can still miss a lower structure. In 91 settled defects of a random sample, twelve further random starting structures at each charge that they held lowered the least energy at some Fermi level by over 0.1 eV in 11, in r²SCAN's first supercell. The median of those falls was 0.4 eV (17% of the gap), and the largest 1.9 eV. Counting unstable charges too, 27 of 424 states fell by over 0.1 eV. This record's values include no such further random structures.", "To scale any error here, 0.1 eV is 1.8% of this crystal's gap in HSE06. The tests and other runs of ours that the methods' notes cite mostly used earlier builds of the programs."], "on r²SCAN": ["Aligned by the mean electrostatic potential, HSE06's valence-band top lies 0.72 eV below r²SCAN's, and its conduction-band bottom 0.38 eV above r²SCAN's, whose gap is 4.33 eV with the supercell's settings. Unless it is said below, a deep level stays put while those edges move, so its depth changes by that edge's shift.", "With r²SCAN, VASP also relaxed the states that are stable or nearly so in a larger supercell, of 190 atoms whose images lie 13.7 Å apart, and corrected them likewise. That changed their energies by −0.01 eV at +4, 0.00 eV at +3, +0.04 eV at +2, +0.04 eV at +1 and −0.07 eV at 0. The results include those changes, while the structures and the relaxation that follows a capture are the first cell's. Any other charge takes the change of the nearest one that was repeated, or of that one's earlier structure where the larger cell chose another. Counting from the valence-band top, and with the structures that the larger cell chose, the first cell alone gave (+4/+3) at 1.81 eV; (+3/+2) at 1.97 eV; (+2/0) at 2.31 eV.", "The level (+2/0) takes more than one electron at once, but there the charge +1 lies 0.09 eV higher, so near that a negative U isn't shown.", "At a charge of +2, with two unpaired electrons and 45% of the atoms' spin on one Au, it has 6 O at 2.15 to 2.24 Å, where Li had 6 O at 2.04 to 2.28 Å. At a charge of +3, with one unpaired electron and 82% of the atoms' spin on one Au and two O, it has 6 O at 2.03 to 2.24 Å, where Li had 6 O at 2.04 to 2.28 Å. At a charge of +4, it has 6 O at 2.00 to 2.03 Å, where Li had 6 O at 2.04 to 2.28 Å, and lies 0.3 Å off the site. At a charge of 0, it has 3 O at 2.16 to 2.19 Å, where Li had 6 O at 2.04 to 2.28 Å (of which 3 O are now 2.85 to 2.89 Å away), and lies 0.7 Å off the site.", "At a charge of +2 the defect can capture an electron from the conduction-band bottom, which frees 3.10 eV. The atoms then move, by 10.4 amu^½ Å in mass-weighted distance, and give 1.22 eV to phonons, so the emission peaks at 1.88 eV. Of that relaxation, 0.38 eV is the correction for the cell's size, mostly for the ions' polarisation beyond it. The motion and its forces are only those within the cell. By the forces that set off that motion, the phonons' mean energy is 57 meV. That makes the band 0.62 eV wide at half its height in the cold, and 0.69 eV at 300 K. The two states' parabolas cross 0.73 eV up, which is the classical barrier to capture without light. Any error in HSE06's gap passes into these energies. This capture is at the level (+2/+1), 2.34 eV above the valence-band top and 3.10 eV below the conduction-band bottom. That isn't among the levels above, since the state at a charge of +1 misses being stable by 0.09 eV where it comes nearest. In that state, with one unpaired electron and 51% of the atoms' spin on one Au, it has 3 O at 2.05 to 2.25 Å, where Li had 6 O at 2.04 to 2.28 Å (of which 3 O are now 2.57 to 2.90 Å away), and lies 0.6 Å off the site. Stiff modes rule the phonons' mean energy, and far softer ones the atoms' motion, so that Huang–Rhys factor can't be trusted. This isn't the light of a transition within Au's own d or f shells, which wasn't calculated. In our tests of an earlier version of this method in GaN, emission peaks were 0.15 to 0.9 eV too low, or 4 to 26% of its gap.", "Where Au has a partly filled d or f shell, its levels are less sure, since r²SCAN misplaces such a shell. The spin isn't settled, since in the first supercell, with no unpaired electrons the charge of +2 lies only about 0.01 eV higher than with two. No run was made at a negative charge, since the search stops where PBEsol shows no level of the defect's own for more electrons, so such a state isn't ruled out.", "O₂ is taken as no richer than at 1000 K and 1 bar, and all else is at 0 K. With the Fermi level less than 1.43 eV above the valence-band top its energy is below zero, so it would form until it had pushed the Fermi level back.", "The size correction reaches 1.6 eV in the first supercell, so the energy at a charge of +4 is less sure. The charge +3 is stable by only 0.09 eV, which is within this method's error, so it may not be stable at all. In such a compound of Ta, HSE06's gap may be too wide as well as too narrow, and the levels' depths err with it. The edges' error also passes into the formation energies of charged states, and of those with a shallow or localised carrier.", "The chemical potentials rest on energies at 0 K in r²SCAN, by our DFT code, of the elements, the host and any competing phases, each relaxed within its symmetry and searched for lower magnetic states in small cells. Those phases were picked from lists of known and predicted crystals by earlier calculations and learned potentials' estimates, so one may have been missed. Unmeasured cells that seem to be only the host with a little of the guest weren't counted."], "on HSE06": ["Our DFT code then relaxed the perfect cell and six of the defect's structures in HSE06, on the same lattice. The perfect cell's atoms moved by up to 0.02 Å, which gained 0.08 eV, and the defect's structures were given the same moves beforehand. The valence-band top and the gap of 5.43 eV are HSE06's by our DFT code for the crystal's own cell, whose atoms were relaxed likewise, but on a k-mesh and with its symmetry kept. That narrowed the gap by 0.01 eV.", "At each structure's end our DFT code searched for a lower electronic state, with the net spin free. The atoms were held in that search, so it can miss a state that is lower only once they have moved. For the states that count it found none more than 0.03 eV lower.", "With r²SCAN, VASP also relaxed the states that are stable or nearly so in a larger supercell, of 190 atoms whose images lie 13.7 Å apart, and corrected them likewise. That changed their energies by −0.01 eV at +4, 0.00 eV at +3, +0.04 eV at +2, +0.04 eV at +1 and −0.07 eV at 0. HSE06 wasn't run in that cell, and its energies at those charges are given the same changes. Any other charge takes the change of the nearest one that was repeated, or of that one's earlier structure where the larger cell chose another.", "As the Fermi level rises through the gap, the defect's charge goes from +4 to +2, then 0. (+4/+2) lies 1.82 eV above the valence-band top and 3.61 eV below the conduction-band bottom. It takes more than one electron at once, but there the charge +3 lies 0.01 eV higher, so near that a negative U isn't shown. (+2/0) lies 2.23 eV above the valence-band top and 3.19 eV below the conduction-band bottom. It takes more than one electron at once (negative U), and there the charge +1 lies 0.18 eV higher. No negative state was found to be stable in the gap.", "Counting from the valence-band top, the study from r²SCAN's energies, in HSE06's gap of 5.44 eV on r²SCAN's structure, has (+4/+3) at 1.83 eV; (+3/+2) at 2.01 eV; (+2/0) at 2.25 eV.", "At a charge of +2, it has 4 O at 1.96 to 2.06 Å, where Li had 6 O at 2.05 to 2.29 Å (of which 3 O are now 2.75 to 3.04 Å away), and lies 0.8 Å off the site, and one O atom has moved 0.7 Å towards the defect's site. At a charge of +4, it has 6 O at 1.97 to 2.01 Å, where Li had 6 O at 2.05 to 2.29 Å, and lies 0.3 Å off the site. At a charge of 0, it has 3 O at 2.17 Å, where Li had 6 O at 2.05 to 2.29 Å (of which 3 O are now 2.84 to 2.88 Å away), and lies 0.6 Å off the site.", "The defect's own relaxation in HSE06 gained 0.10 eV at +4, 0.07 eV at +3, 0.05 eV at +2, 0.04 eV at +1 and 0.02 eV at 0.", "The following capture's numbers are only for information, and aren't settled, since one of its two states isn't counted as stable. At a charge of +2 the defect can capture an electron from the conduction-band bottom, which frees 3.01 eV. The atoms then move, by 5.4 amu^½ Å in mass-weighted distance, and give 1.73 eV to phonons, so the emission peaks at 1.27 eV. Of that relaxation, 0.38 eV is the correction for the cell's size, mostly for the ions' polarisation beyond it. The motion and its forces are only those within the cell. By the forces that set off that motion, the phonons' mean energy is 64 meV, and so the Huang–Rhys factor is 27. That makes the band 0.78 eV wide at half its height in the cold, and 0.85 eV at 300 K. The two states' parabolas cross 0.23 eV up, which is the classical barrier to capture without light. Any error in HSE06's gap passes into these energies. This capture is at the level (+2/+1), 2.42 eV above the valence-band top and 3.01 eV below the conduction-band bottom. That isn't among the levels above, since the state at a charge of +1 misses being stable by 0.18 eV where it comes nearest. In that state, with one unpaired electron and 53% of the atoms' spin on one Au, it has 3 O at 2.03 to 2.23 Å, where Li had 6 O at 2.05 to 2.29 Å (of which 3 O are now 2.57 to 2.89 Å away), and lies 0.6 Å off the site.", "Where Au has a partly filled d or f shell, its levels are less sure, since its starting structures and spins come from semilocal functionals, and a hybrid too can misplace such a shell. No run was made at a negative charge, since the search stops where PBEsol shows no level of the defect's own for more electrons, so such a state isn't ruled out.", "In such a compound of Ta, HSE06's gap may be too wide as well as too narrow, and the levels' depths err with it."], "on DD-RSH-CAM": ["Our DFT code then relaxed the perfect cell and six of the defect's structures in DD-RSH-CAM, on the same lattice. The perfect cell's atoms moved by up to 0.04 Å, which gained 0.30 eV, and the defect's structures were given the same moves beforehand. The valence-band top and the gap of 6.54 eV are DD-RSH-CAM's by our DFT code for the crystal's own cell, whose atoms were relaxed likewise, but on a k-mesh and with its symmetry kept. That narrowed the gap by 0.01 eV. DD-RSH-CAM's share of exact exchange falls from 100% at short range to 22% at long range, which is the inverse of the crystal's electronic permittivity, and is half way between at 0.3 Å. Where a band edge is made of d levels whose shell isn't full, DD-RSH-CAM's gap can be far too wide: by 1 to 3 eV in the monoxides from MnO to NiO (Liu et al., 2020, J. Phys.: Condens. Matter 32, 015502). In our tests it is 0.7 eV too wide in TiO₂, whose shell is empty, and in LiCoO₂, whose cobalt has no moment, it is 6.5 eV where HSE06 gives 4.2.", "At each structure's end our DFT code searched for a lower electronic state, with the net spin free. The atoms were held in that search, so it can miss a state that is lower only once they have moved. For the states that count it found none more than 0.03 eV lower.", "With r²SCAN, VASP also relaxed the states that are stable or nearly so in a larger supercell, of 190 atoms whose images lie 13.7 Å apart, and corrected them likewise. That changed their energies by −0.01 eV at +4, 0.00 eV at +3, +0.04 eV at +2, +0.04 eV at +1 and −0.07 eV at 0. DD-RSH-CAM wasn't run in that cell, and its energies at those charges are given the same changes. Any other charge takes the change of the nearest one that was repeated, or of that one's earlier structure where the larger cell chose another.", "As the Fermi level rises through the gap, the defect's charge goes from +4 to +3, then +2, then 0. (+4/+3) lies 2.27 eV above the valence-band top and 4.27 eV below the conduction-band bottom. (+3/+2) lies 2.40 eV above the valence-band top and 4.14 eV below the conduction-band bottom. (+2/0) lies 2.84 eV above the valence-band top and 3.70 eV below the conduction-band bottom. It takes more than one electron at once (negative U), and there the charge +1 lies 0.19 eV higher. No negative state was found to be stable in the gap.", "Counting from the valence-band top, the study from r²SCAN's energies, in HSE06's gap of 5.4 eV, has (+4/+3) at 1.83 eV; (+3/+2) at 2.01 eV; (+2/0) at 2.25 eV. That puts (+4/+3) 3.61 eV, (+3/+2) 3.43 eV and (+2/0) 3.19 eV below HSE06's conduction-band bottom.", "At a charge of +2, it has 4 O at 1.96 to 2.07 Å, where Li had 6 O at 2.06 to 2.29 Å (of which 3 O are now 2.75 to 3.04 Å away), and lies 0.7 Å off the site, and one O atom has moved 0.7 Å towards the defect's site. At a charge of +3, with one unpaired electron and 72% of the atoms' spin on one O and one Au, it has 6 O at 1.98 to 2.28 Å, where Li had 6 O at 2.06 to 2.29 Å, and lies 0.3 Å off the site. At a charge of +4, it has 6 O at 1.95 to 2.00 Å, where Li had 6 O at 2.06 to 2.29 Å, and lies 0.3 Å off the site. At a charge of 0, it has 3 O at 2.20 Å, where Li had 6 O at 2.06 to 2.29 Å (of which 3 O are now 2.83 Å away), and lies 0.6 Å off the site.", "The defect's own relaxation in DD-RSH-CAM gained 0.23 eV at +4, 0.18 eV at +3, 0.14 eV at +2, 0.08 eV at +1 and 0.05 eV at 0.", "The following capture's numbers are only for information, and aren't settled, since one of its two states isn't counted as stable. At a charge of +2 the defect can capture an electron from the conduction-band bottom, which frees 3.52 eV. The atoms then move, by 5.4 amu^½ Å in mass-weighted distance, and give 1.76 eV to phonons, so the emission peaks at 1.75 eV. Of that relaxation, 0.39 eV is the correction for the cell's size, mostly for the ions' polarisation beyond it. The motion and its forces are only those within the cell. By the forces that set off that motion, the phonons' mean energy is 69 meV, and so the Huang–Rhys factor is 26. That makes the band 0.82 eV wide at half its height in the cold, and 0.88 eV at 300 K. The two states' parabolas cross 0.43 eV up, which is the classical barrier to capture without light. Any error in DD-RSH-CAM's gap passes into these energies. This capture is at the level (+2/+1), 3.03 eV above the valence-band top and 3.52 eV below the conduction-band bottom. That isn't among the levels above, since the state at a charge of +1 misses being stable by 0.19 eV where it comes nearest. In that state, with one unpaired electron and 55% of the atoms' spin on one Au, it has 3 O at 2.05 to 2.24 Å, where Li had 6 O at 2.06 to 2.29 Å (of which 3 O are now 2.57 to 2.89 Å away), and lies 0.6 Å off the site.", "Where Au has a partly filled d or f shell, its levels are less sure, since its starting structures and spins come from semilocal functionals, and a hybrid too can misplace such a shell. No run was made at a negative charge, since the search stops where PBEsol shows no level of the defect's own for more electrons, so such a state isn't ruled out.", "The charge +3 is stable by only 0.06 eV, which is within this method's error, so it may not be stable at all.", "The search can miss holes that are trapped on separate anions, and the hybrid was given a further start for them only where its notes say so, on one choice of atoms. So a state with several holes may lie lower than any here, by some tenths of an eV or more, which would move or add levels on the valence band's side."]}, "run_times": ["HSE06 single point, with a search for lower states, in our DFT code, 2 runs (80 atoms): 482 to 553 s each on 8 vCPUs (AMD EPYC).", "HSE06 relaxation, with a search for lower states, in our DFT code, 8 runs (80 atoms): 239 to 2,643 s each on 8 vCPUs (AMD EPYC, Intel Xeon).", "HSE06 band edges of the host in our DFT code (10 atoms): 16 s on 16 vCPUs (AMD EPYC).", "HSE06 relaxation of the host's own cell in our DFT code (10 atoms): 72 s on 8 vCPUs (Intel Xeon).", "HSE06 band edges of the host in our DFT code (10 atoms): 183 s on 8 vCPUs (Intel Xeon).", "DD-RSH-CAM single point, with a search for lower states, in our DFT code, 2 runs (80 atoms): 613 to 648 s each on 8 vCPUs (AMD EPYC).", "DD-RSH-CAM relaxation, with a search for lower states, in our DFT code, 8 runs (80 atoms): 610 to 2,826 s each on 8 vCPUs (AMD EPYC, Intel Xeon).", "DD-RSH-CAM band edges of the host in our DFT code (10 atoms): 32 s on 16 vCPUs (AMD EPYC).", "DD-RSH-CAM relaxation of the host's own cell in our DFT code (10 atoms): 115 s on 8 vCPUs (AMD EPYC).", "DD-RSH-CAM band edges of the host in our DFT code (10 atoms): 120 s on 8 vCPUs (AMD EPYC).", "HSE06 single point of a reference in our DFT code, 2 runs (1 atoms): 10 to 15 s each on 8 vCPUs (AMD EPYC).", "r²SCAN single point, with a search for lower states, in our DFT code, 5 runs (80 atoms): 76 to 189 s each on 8 vCPUs (AMD EPYC, Intel Xeon).", "r²SCAN single point of a reference in our DFT code, 2 runs (1 atoms): 3 to 7 s each on 8 vCPUs (AMD EPYC, Intel Xeon).", "G₀W₀ of the host in our DFT code (10 atoms): 7 s on 16 vCPUs (AMD EPYC).", "G₀W₀ of a doped supercell in our DFT code (80 atoms): 89 s on 16 vCPUs (AMD EPYC)."]}